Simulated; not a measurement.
{"formula": "Ba4PdO", "space_group": "C2/c", "property": "electric field gradients and quadrupole couplings", "method": {"name": "r²SCAN", "program": "dft", "known_error": "In our tests on 74 crystals, 83 quadrupole couplings of various elements lay typically 10% from the measured ones, and within 25% four times in five, though small ones can be far off."}, "notes": ["The gradients are for atoms at rest. Vzz is the tensor's principal value of largest size. A coupling is the size of eQVzz/h, for the isotope's tabulated quadrupole moment Q (Stone, IAEA, INDC(NDS)-0833, 2021). A site's number counts its element's sites in the structure's order."], "caution": "Some of these results are doubtful; see the notes after them.", "values": {"sites": {"Ba1": {"Vzz_1e21_V_per_m2": 16.9, "asymmetry": 0.83, "isotope": "137Ba", "quadrupole_coupling_size_MHz": 96.2, "highest_NQR_line_MHz": 53.4}, "Ba2": {"Vzz_1e21_V_per_m2": 8.53, "asymmetry": 0.51, "isotope": "137Ba", "quadrupole_coupling_size_MHz": 48.7, "highest_NQR_line_MHz": 25.3}, "Pd": {"Vzz_1e21_V_per_m2": null}, "O": {"Vzz_1e21_V_per_m2": 2.16, "asymmetry": 0.72, "Vzz_axis": "along b", "isotope": "17O", "quadrupole_coupling_size_MHz": 1.34, "highest_NQR_line_MHz": 0.37}}}, "structure": {"cell": {"a": 8.827, "b": 19.269, "c": 7.164, "beta": 122.73}, "sites": [["Ba", "8f", 0.2026, 0.0548, 0.1604], ["Ba", "8f", 0.2445, 0.3023, 0.2469], ["Pd", "4e", 0, 0.6858, 0.25], ["O", "4e", 0, 0.9877, 0.25]], "relaxed_in": "r²SCAN", "starting_structure": "a calculated one from the Alexandria database"}, "ground_state": {"method": "r²SCAN", "program": "dft", "energy_above_hull_meV_per_atom": 117, "magnetic_order": "none"}, "notes_on_the_results": {"notes": ["In 10²¹ V/m², Vzz comes out as +5.23 (asymmetry 0.66) at Pd. That isn't given as a value, since it's what is left of large parts that cancel, on which our codes have disagreed.", "By Löwdin's projections, O's p orbital along the axis of Vzz holds 1.64 electrons, and the two across it 1.67 each on average. These counts move charge from anions to cations, so they compare only between sites with like neighbours, and to about 0.03 electron. In our tests an imbalance of under 0.2 electron followed the gradient poorly.", "At Ba1 and Ba2, a coarser mesh of k-points may change the gradient by up to a quarter, or by 0.04 × 10²¹ V/m² where it is small.", "Where the asymmetry is near 1, Vzz's sign and axis say little.", "The remaining notes are on the crystal's structure and ground state.", "Started from a learned potential's guess instead, DFT relaxes the crystal into another form, with space group C2/c and 47.26 Å³ per atom, which is 44 meV per atom lower.", "Another structure of this formula, one from Alexandria in space group Cmcm, lies 49 meV per atom below the crystal."]}, "run_times": {"this_property": ["r²SCAN single point with electric field gradients, 2 runs (12 atoms): 32 s (189 k-points) and 45 s (384 k-points) on 16 vCPUs (Intel Xeon).", "r²SCAN single point (12 atoms, 168 k-points): 10 s on 16 vCPUs (AMD EPYC).", "Together these used 23 vCPU-minutes."]}}